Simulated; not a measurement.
{"formula": "Ba2YInTe5", "space_group": "Cmc2_1", "property": "the band gap in LAK, TASK, mTASK or HLE17, semilocal stand-ins for a hybrid", "method": {"name": "a meta-GGA made for gaps, starting from the crystal as relaxed in r²SCAN+rVV10", "program": "VASP 6.6.1", "settings": {"functional": "HLE17"}, "run_in": "HLE17", "in_general": "Each meta-GGA is self-consistent on the ground state's structure and magnetic order, without spin–orbit coupling. Against measured gaps, our mean signed errors for s–p semiconductors and for insulators over 4.5 eV were: TASK +0.1 and −0.5 eV, mTASK +0.4 and +0.5, LAK −0.2 and −2.4, HLE17 −0.3 and −1.7, and r²SCAN −0.6 and −2.5. All were low for oxides with empty d shells, and TASK averaged −0.7 in oxides and fluorides. VASP gives the levels, and our own scripts find the band edges. Any check in GPAW calls Libxc through a wrapper of our own for LAK and HLE17, and makes some of its PAW files afresh.", "caveats": ["HLE17's authors scaled its exchange and correlation empirically, partly to match semiconductors' measured band gaps, and this crystal may have been among those used."]}, "structure": {"cell": {"a": 4.545, "b": 20.228, "c": 14.189}, "sites": [["Ba", "4a", 0, 0.1191, 0], ["Ba", "4a", 0, 0.1304, 0.3663], ["Y", "4a", 0, 0.2088, 0.6642], ["In", "4a", 0, 0.444, 0.249], ["Te", "4a", 0, 0.049, 0.6316], ["Te", "4a", 0, 0.2922, 0.0207], ["Te", "4a", 0, 0.3097, 0.3174], ["Te", "4a", 0, 0.3563, 0.681], ["Te", "4a", 0, 0.4956, 0.921]], "relaxed_in": "r²SCAN+rVV10", "starting_structure": "a measured one from the Crystallography Open Database"}, "values": {"band_gap_in_HLE17_in_eV": 1.03, "excess_of_the_least_direct_gap_over_the_band_gap_in_HLE17_in_eV": 0}, "notes_on_the_results": {"notes": ["Band gap in HLE17, by VASP, on the structure that r²SCAN+rVV10 gave: 1.03 eV, direct, at Γ.", "Band gap in r²SCAN+rVV10 itself, by our DFT code in the ground state: 1.06 eV, direct, at Γ."]}, "run_times": {"this_calculation": ["VASP, HLE17 ground state and band-edge search (18 atoms, 20 k-points): 15 min on 16 vCPUs (AMD EPYC)."]}}